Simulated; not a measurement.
{"formula": "SrAg2GeSi", "space_group": "I4mm", "property": "surface energy and work function", "of": {"face": "(1 0 1)", "terminations": ["half a plane of Sr, with Ag at 1.01 Å and Ge at 1.60 Å beneath it as cut", "half a plane of Sr, with Ag at 1.04 Å and Si at 1.57 Å beneath it as cut"]}, "method": {"name": "r²SCAN on a slab", "program": "dft", "known_error": "In our r²SCAN tests, work functions were 0.2 eV too low on average and up to 0.7 (37 faces of 16 crystals), and five elements' mean surface energies within 21% of measurement; compounds' are untested."}, "notes": ["The surface stress is rough: in our test on one face of a metal, it went from 0.8 to 1.9 N/m with the mesh and the thickness.", "The cut leaves half of one plane on each side, and a face that ends in a whole plane can have very different values.", "The cut breaks 15.7 Sr–Ag (3.43 to 3.49 Å), 7.8 Ag–Ag (3.13 Å), 7.8 Sr–Ge (3.33 Å), 7.8 Sr–Si (3.36 Å), 3.9 Ag–Ge (2.70 Å) and 3.9 Ag–Si (2.61 Å) bonds per nm², for the two new faces together.", "The slab's two sides differ, so its energy and stress are their means, and any pair of numbers is in the order of the terminations.", "The slab is bare and stoichiometric. A learned potential (PET-OMat) chose its cut and starting positions, from which r²SCAN relaxed it, with its middle held. A reconstruction may have been missed, and no other thickness was tried."], "structure": {"cell": {"a": 4.42, "c": 10.66}, "sites": [["Sr", "2a", 0, 0, 0], ["Ag", "4b", 0, 0.5, 0.2465], ["Ge", "2a", 0, 0, 0.3924], ["Si", "2a", 0, 0, 0.6163]], "relaxed_in": "r²SCAN", "starting_structure": "a calculated one from the Open Quantum Materials Database", "slab": {"atoms": 40, "thickness_A": 16.3, "surface_cell": {"a": 6.18, "b": 8.79, "gamma": 110.1}}}, "values": {"mean_surface_energy_J_per_m2": 0.95, "work_function_eV": [2.52, 2.51], "mean_tensile_surface_stress_averaged_over_directions_N_per_m": 0.5, "outer_atoms_move_out_from_slab_middle_A": [{"Sr": -0.25}, {"Sr": -0.25}]}, "ground_state": {"method": "r²SCAN", "program": "dft", "energy_above_hull_meV_per_atom": 10, "magnetic_order": "none"}, "notes_on_the_results": {"notes": ["Another cut of this face gives 1.01 J/m², as the mean of its two sides."]}, "run_times": {"this_property": ["The learned potential PET-OMat, first guess at the structure, which DFT may not use (5 atoms): 12 s on 4 vCPUs (AMD EPYC).", "The learned potential PET-OMat, screening and relaxations of candidate slabs, 3 runs (at most 112 atoms): from 32 s (1 face) to 2.4 min (12 faces) on 16 vCPUs, summing to 3.7 min.", "r²SCAN relaxation in a fixed cell, 5 runs (cell with vacuum, 5 steps): from 16 s (15 atoms, 81 k-points) to 69 s (30 atoms, 45 k-points) on 16 vCPUs (AMD EPYC), summing to 4.3 min.", "r²SCAN single point, 6 runs: from 33 s (10 atoms, 1,183 k-points) to 3.4 min (40 atoms, 63 k-points, cell with vacuum) on 16 vCPUs, summing to 8.2 min.", "r²SCAN single point, 4 runs: from 18 s (5 atoms, 13×13×13 k-mesh) to 70 s (5 atoms, 2,025 k-points) on 4 vCPUs (AMD EPYC), summing to 2.9 min.", "Together these used 4.5 vCPU-hours.", "These runs were for 5 cuts of its faces together."]}}